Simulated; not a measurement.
{"formula": "AcUHfO6", "space_group": "P-31c", "property": "magnetic ordering temperature, exchange couplings and magnons", "method": {"name": "r²SCAN+U (U = 1 eV on uranium) fit to collinear orders' energies, with a classical Monte Carlo", "program": "The DFT code and UppASD 6.0.2", "known_error": "Our tests had too few crystals with such spins to give its error."}, "notes": ["These values belong to the calculated collinear order, which may well not be the real one, and another order would have others.", "The couplings are from the energies of collinear orders, with the relaxed crystal held. 10 runs were made, in cells of up to 36 atoms. The k-meshes have 16 to 48 points.", "The Curie–Weiss temperature is much rougher than an ordering temperature, and can have the wrong sign where couplings compete.", "With the same couplings, quantum spins S would have mean-field and Curie–Weiss temperatures (S + 1)/S times as large as these classical ones.", "With a U the couplings and magnons may still be too strong. Classical spins order too low, which can hide that in the temperature.", "The remaining notes are on the crystal's structure and ground state.", "The ground state's moments on uranium are the spins alone, without the orbital moments that spin–orbit coupling brings. The real moments on uranium, and their order, may be quite different, or they may vanish.", "In our tests on UO₂, CeO₂ and CeF₃, the gap in r²SCAN+U was about 1 to 3 eV too narrow (against the measured gaps in Chen and Kaltsoyannis, J. Phys. Chem. C 126, 11426, 2022; Lukens et al., Chemical Science, 2023; and Itoh et al., Journal of Luminescence, 2009).", "With spin–orbit coupling a gap in r²SCAN+U is usually too narrow, so it needn't be nearer the real one than the gap without.", "r²SCAN+U can choose the wrong magnetic order, or give one to a crystal that really has none."], "caution": "Some of these results are doubtful; see the notes after them.", "values": {"curie_temperature_K": null}, "structure": {"cell": {"a": 5.686, "c": 10.419}, "sites": [["Ac", "2b", 0, 0, 0], ["U", "2c", "1/3", "2/3", 0.25], ["Hf", "2d", "2/3", "1/3", 0.25], ["O", "12i", 0.0084, 0.3704, 0.6432]], "relaxed_in": "r²SCAN+U (U = 1 eV on uranium)", "starting_structure": "a calculated one from the Alexandria database"}, "ground_state": {"method": "r²SCAN+U", "program": "dft", "energy_above_hull_meV_per_atom": 60, "magnetic_order": "ferromagnetic", "kind_of_order_is_decided_in_this_method": false}, "notes_on_the_results": {"notes": ["Because of the f moments of U, none of the figures below is given as a value.", "They are fitted to E = −Σ J e·e over pairs of unit vectors, so a positive J favours parallel spins. There are 3 couplings, out to 8.4 Å, which take in those of longer bonds. The fit misses the energies by 0.00 meV per spin, where those energies span 0.22 meV per spin. The spins are U 1.0 μB, by the orders' net moments. Spin–orbit coupling is left out, and the functional describes the f moments of U badly, so what follows may be far from the truth.", "The chief couplings in meV, each with the first atom's number of such neighbours: U–U +0.04 (6 at 5.69 Å), +0.01 (6 at 6.16 Å), 0.00 (6 at 8.38 Å).", "All of one atom's couplings add up to: U +0.31 meV.", "In the model this order is stable against every small turn, so no spiral, canting or other order lies lower.", "In a classical Monte Carlo (UppASD) it orders at 0.89 K, against 1.2 K in mean field. The Curie–Weiss temperature is +1.2 K for these classical spins.", "Magnons, by UppASD's linear spin-wave theory without anisotropy: their band is 0.88 meV wide, and the stiffness D of ħω = Dq² is 3.1 meV Å², the geometric mean of three principal values that run from 1.9 to 4.0. That is an exchange stiffness A of 0.01 pJ/m.", "The remaining notes are on the crystal's structure and ground state.", "The magnetic order is undecided, since the lowest states are too close to rank with confidence."]}, "run_times": {"this_property": ["r²SCAN+U single point, 2 runs (18 atoms, 48 k-points, spin-polarised): 44 to 58 s each on 4 vCPUs (Intel Xeon).", "r²SCAN+U single point, 8 runs (36 atoms, spin-polarised): from 33 s (32 k-points) to 83 s (16 k-points) on 16 vCPUs (Intel Xeon), summing to 7.5 min.", "UppASD, classical Heisenberg Monte Carlo temperature scan with the model's ground state and spin waves (2 spins and 18 couplings per cell, supercells of some thousands of spins): 33 s on 16 vCPUs (AMD EPYC).", "Together these used 2.3 vCPU-hours."]}}